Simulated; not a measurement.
{"step": "Al(CH3)(Cp)* → Al(Cp)* + CH3*", "abbreviations": {"Cp": "cyclopentadienyl, C5H5"}, "face": "IrAl(110)", "about": "Part of a network of reactions for the thermal atomic layer deposition of IrAl on itself. The slab was cut from the crystal at rev-vdW-DF2's lattice (a = 3.006 Å), and is 6.5 Å thick, with its lowest 50% of atoms held and Al and Ir outermost. In rev-vdW-DF2 it had the lowest surface energy, by only 1 to 3%, of 8 endings of 5 low-index faces that aren't polar, each in its smallest cell, at chemical potentials midway between those of the film's equilibria with its two neighbouring solids. In rev-vdW-DF2's tests of this slab with Cl, CO and an adatom, a finer k-mesh than the energies' moved an energy of adsorption by up to 0.04 eV (2.2%), a wider cell (where the site was the same) by 0.02 eV (1.0%), and more held layers by 0.08 eV (4.1%), where the percentages are of those energies' mean size.", "method": "Plane-wave PAW DFT in our DFT code. rev-vdW-DF2 made the structures and vibrations, from starts that learned potentials proposed, and r²SCAN+rVV10, optB88-vdW and RPBE are single points on those structures. optB88-vdW is close kin to rev-vdW-DF2, so their agreement shows little, and RPBE has no dispersion, so it binds large fragments too weakly. A star marks what is adsorbed. Each fragment is alone in its cell on a clean face, where a film that grows is crowded and rough. Energies are electronic, with no zero-point energy unless they say so. The slab is Al32Ir32, with its lowest 32 atoms held, in a cell of 1.02 nm² by 25 Å, with a dipole correction. Its k-mesh is 2×2 shifted for structures and 3×3 for energies, which are extrapolated from a Gaussian smearing of 0.2 eV. Each energy had a search for lower electronic states. rev-vdW-DF2's also tested for a magnet, and the other methods have spin only where it found one. Wavenumbers are with the slab held still, so by the reduced mass the stretch of a bond to one of its atoms is too low, by up to about half where that atom is much the lighter. Reactants and products are each at their lowest found, and apart, from runs that aren't among those timed here. Atoms count as bonded within 1.22 times the sum of their covalent radii plus 0.1 Å, and hollows of different stacking aren't told apart.", "search": "The learned potential PET-MAD began 18 scans and 40 guesses with the bonds half made, and refined the lowest, which it also tried at 24 other places. Another learned potential climbed from 32 copies of the lowest tops. DFT tried 2 of the lowest paths, and a lower one may exist. Moves between sites and conformers are taken to be faster than the step. One calculator jumped between all these structures, which is the likely cause of any warning on its trajectory's energy.", "known_errors": ["Against 15 barriers of small molecules on Ru, Rh, Ir and NiAl, derived from measurements (three are those of functionals that match molecular beams, one of them RPBE), the mean absolute error was 0.41 eV (46% of the mean size) in rev-vdW-DF2, 0.50 (55%) in r²SCAN+rVV10, 0.35 (39%) in optB88-vdW and 0.16 (18%) in RPBE. On average rev-vdW-DF2 put the 7 from the gas 0.56 eV (77%) too low, the 5 splittings on the surface 0.29 eV (31%) too low and the 3 recombinations 0.28 eV (22%) too high. In rev-vdW-DF2, 29 differences between them of over 0.2 eV (0.87 on average) were 58% off, and 86% had the right sign. So rev-vdW-DF2 missed our pass mark (0.2 eV and 25%, with differences under 50% off and 85% right in sign). RPBE met it. Trends between faces are barely tested. No measured case had a halogen, a precursor or a large ligand, or was on Mo or a silicide.", "In all 26 whole reactions that were checked against tabulated enthalpies (of metal halides, carbonyls and RuO₄), all four methods put the way from the gaseous precursor to the film too far uphill, by a mean 1.6 to 1.9 eV a molecule (47% to 57% of the mean size). Their spread doesn't show this error, and how it's shared among the steps is unknown.", "A random 162 steps were searched again on PET-MAD alone, about three times as hard and from another seed. In rev-vdW-DF2 its top was over 0.1 eV lower (about 14% of a typical barrier) in 24, and that much higher in 11. Only 10 of the lower ones were converged saddles that lead to the products, and those were at most 0.5 eV lower.", "As a test of the program alone, VASP made r²SCAN+rVV10 single points on the same structures for 1099 steps of smaller fragments without spin. Its barriers differed from our DFT code's by a mean 0.004 eV (0.6% of their mean size), and by at most 0.03."], "outcome": "The top is a saddle that was converged on DFT's forces, with a negative curvature along its mode. DFT relaxations from its two sides gave the structures before and after it. Those could stop at 0.05 eV/Å, so either may be a shelf and no true minimum.", "top_above_the_reactants_eV": {"rev-vdW-DF2": 1.52, "r²SCAN+rVV10": 1.72, "optB88-vdW": 1.45, "RPBE": 1.64, "range": "0.27 eV, 17% of their mean size (0.27 eV without RPBE)"}, "reaction_energy_eV": {"rev-vdW-DF2": 0.5, "r²SCAN+rVV10": 0.64, "optB88-vdW": 0.33, "RPBE": -0.06, "range": "0.70 eV, 183% of their mean size (0.31 eV without RPBE)", "signs": "differ, but only by RPBE's"}, "rates": {"about": "By transition-state theory, at kT/h over the highest in free energy of the top and the two sides, with no tunnelling, diffusion or count of equivalent paths. Where two fragments meet, a constant is per site, and is to be multiplied by both coverages. The adsorbate's atoms vibrate harmonically on a rigid slab, with imaginary modes and those under 50 cm⁻¹ raised to that, which understates the entropy of what is loosely bound.", "°C": [200, 300, 400], "forward": {"rev-vdW-DF2_zero_point_change_to_the_top_eV": -0.04, "rev-vdW-DF2_prefactor_over_the_top_at_300_°C_per_s": "3.3e+12", "log10_rate_constant_per_s": {"rev-vdW-DF2": [-3.3, -0.5, 1.5], "r²SCAN+rVV10": [-5.4, -2.3, 0.0], "optB88-vdW": [-2.6, 0.1, 2.0], "RPBE": [-4.6, -1.6, 0.6], "range": [2.8, 2.4, 2.0], "range_without_RPBE": [2.8, 2.4, 2.0]}}, "backward": {"rev-vdW-DF2_zero_point_change_to_the_top_eV": -0.08, "rev-vdW-DF2_prefactor_over_the_top_at_300_°C_per_s": "1.9e+10", "log10_rate_constant_per_s": {"rev-vdW-DF2": [0.4, 2.1, 3.3], "r²SCAN+rVV10": [-0.2, 1.6, 2.9], "optB88-vdW": [-0.8, 1.1, 2.5], "RPBE": [-6.9, -3.9, -1.8], "range": [7.3, 6.0, 5.1], "range_without_RPBE": [1.2, 1.0, 0.8]}}}, "in_rev-vdW-DF2": {"apart": {"Al(CH3)(Cp)*": "Al to 2 Al and 2 Ir; C to 1 Ir (×4); C to 1 Al", "Al(Cp)*": "Al to 2 Al and 2 Ir", "CH3*": "C to 1 Ir"}, "along_the_path": {"before": {"eV_against_the_top_on_the_structures_mesh": -1.53, "parting_Al1–C2_Å": 1.96, "bonded": "Al to 2 Al and 2 Ir; C to 1 Ir (×4); C to 1 Al"}, "top": {"eV_against_the_top_on_the_structures_mesh": 0.0, "parting_Al1–C2_Å": 3.39, "bonded": "Al to 2 Al and 2 Ir; C to 1 Al; C to 1 Ir (×4)"}, "after": {"eV_against_the_top_on_the_structures_mesh": -0.83, "parting_Al1–C2_Å": 4.67, "bonded": "Al to 1 Al and 2 Ir; C to 1 Ir (×5)"}}, "at_the_top": {"bonds_to_the_slab_Å": {"Al1–Ir(s)": [2.46, 2.46], "Al1–Al(s)": [2.54, 3.02], "C2–Al(s)": [2.05], "C6–Ir(s)": [2.25], "C8–Ir(s)": [2.21], "C10–Ir(s)": [2.21], "C12–Ir(s)": [2.25]}, "own_bonds_Å": {"C6–C8": 1.45, "C8–C10": 1.51, "C10–C12": 1.45, "Al1–C14": 2.08, "C6–C14": 1.53, "C12–C14": 1.53}, "bader_charge_e": 0.06, "bader_charges_e": {"Al1": 1.75, "C2": -0.62, "C6": -0.12, "C8": -0.15, "C10": -0.15, "C12": -0.12, "C14": -0.6}, "work_function_eV": {"clean": 5.22, "with_it": 4.09}, "d_band_centre_of_the_bonded_atoms_when_clean_eV": -1.69, "largest_move_of_a_slab_atom_Å": 0.49, "wavenumbers_cm-1": "84i 62 95 150 168 184 254 263 322 356 370 411 418 547 568 591 601 729 743 854 856 857 904 919 963 966 999 1027 1038 1128 1140 1212 1245 1289 1318 1350 1384 2839 2862 2963 2996 3042 3049 3058 3062", "structure_Å": "Al1 0.00 0.00 1.68; C2 -2.69 1.90 2.48; H3 -2.66 2.97 2.74; H4 -1.94 1.38 3.11; H5 -3.68 1.51 2.75; C6 3.02 -0.67 2.03; H7 3.39 0.25 2.49; C8 3.89 -1.83 1.93; H9 4.87 -1.86 2.40; C10 3.02 -3.06 1.93; H11 3.38 -3.98 2.40; C12 1.64 -2.62 2.03; H13 0.90 -3.28 2.49; C14 1.60 -1.13 2.37; H15 1.52 -1.07 3.48; Al(s) -2.27 1.61 0.49; Al(s) 1.26 -0.89 -0.34; Ir(s) 0.37 1.58 -0.17; Ir(s) -1.37 -0.87 -0.17; Ir(s) 3.80 -0.90 -0.07; Ir(s) 2.11 -3.29 -0.07"}}, "doubts": ["Some of these results are doubtful; see the notes after them."], "notes_on_the_results": {"doubts": ["Al(CH3)(Cp)* has a ring that lies on the slab, and holds its Al by only one carbon, so it's well on the way to splitting."]}, "run_times": ["a search for a fragment's poses with the learned potential PET-MAD (79 atoms): 558 s on 16 vCPUs (Intel Xeon).", "a search for a step's saddles with the learned potential PET-MAD (79 atoms): 756 s on 16 vCPUs (AMD EPYC).", "rev-vdW-DF2 search for a saddle and its ends in our DFT code, with the learned potential PET-MAD choosing the steps (79 atoms): 566 s on 16 vCPUs (AMD EPYC).", "rev-vdW-DF2 relaxation of a slab in our DFT code (64 atoms): 18 s on 16 vCPUs (AMD EPYC).", "rev-vdW-DF2 single point on a slab in our DFT code, with a search for lower electronic states, 3 runs (64 to 79 atoms): 13 to 174 s each on 16 vCPUs (AMD EPYC).", "r²SCAN+rVV10 single point on a slab in our DFT code, with a search for lower electronic states, 2 runs (64 to 79 atoms): 79 to 138 s each on 16 vCPUs (AMD EPYC, Intel Xeon).", "optB88-vdW single point on a slab in our DFT code, with a search for lower electronic states, 2 runs (64 to 79 atoms): 30 to 36 s each on 16 vCPUs (AMD EPYC).", "RPBE single point on a slab in our DFT code, with a search for lower electronic states, 2 runs (64 to 79 atoms): 19 to 27 s each on 16 vCPUs (AMD EPYC).", "searches for saddles and their ends with a learned potential, and not DFT (79 atoms): 20 s on one shared H100.", "rev-vdW-DF2 force constants of an adsorbate by finite differences in our DFT code, 3 runs (79 atoms): 287 to 360 s each on 16 vCPUs (AMD EPYC)."]}